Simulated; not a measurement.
{"formula": "K3ScNp2Te6", "space_group": "C2/m", "property": "effective masses", "method": {"name": "r²SCAN+rVV10 without spin–orbit coupling or phonons, as the bare bands' conductivity masses, averaged over each edge's carriers at 300 K", "program": "The DFT code and BoltzTraP2 26.3.1", "known_error": "We have no test on magnets or on f bands, whose masses depend strongly on the functional."}, "notes": ["A carrier's mass is the harmonic mean over directions.", "The distance to the next band is the least at one k-point, among the states within 0.1 eV of the edge.", "The masses are averaged over magnetic domains.", "The moments are held in their order, which a real crystal may have lost at 300 K. Another order, even of nearly the same energy, can halve or double a heavy mass.", "In reality an actinide's 5f bands are much changed by spin–orbit coupling and by correlation, which are left out, so the figures for any edge that is made of them are only a rough guide.", "The remaining notes are on the crystal's structure and ground state.", "A partly filled 5f shell has several states in r²SCAN, and a calculation can end in one that is up to 0.1 eV per atom above the lowest, with another gap and another ranking of the magnetic orders.", "The ground state's moments on neptunium are the spins alone, without the orbital moments that spin–orbit coupling brings. The real moments on neptunium, and their order, may be quite different, or they may vanish.", "With moments on an open 5f shell, the gap in r²SCAN+rVV10 was typically one to two thirds of HSE06's in our tests, both without spin–orbit coupling, which may narrow them.", "With spin–orbit coupling a gap in r²SCAN+rVV10 is usually too narrow, so it needn't be nearer the real one than the gap without.", "r²SCAN+rVV10 can choose the wrong magnetic order, or give one to a crystal that really has none."], "caution": "The crystal's structure or ground state is in some doubt; see the notes after the results.", "values": {"electron_mass_mₑ": 0.69, "electron_masses_by_direction_mₑ": {"along b": 0.56, "along a": 0.64, "normal to the ab plane": 1.0}, "electron_density_of_states_mass_mₑ": 1.7, "effective_density_of_conduction_states_at_300_K_per_cm3": 5.7e+19, "distance_to_the_next_conduction_band_of_its_spin_eV": 0.05, "hole_mass_mₑ": 1.9, "hole_masses_by_direction_mₑ": {"along b": 1.1, "at 9° from a": 2.1, "at 9° from the normal to the ab plane": 5.3}, "hole_density_of_states_mass_mₑ": 1.7, "effective_density_of_valence_states_at_300_K_per_cm3": 5.3e+19, "distance_to_the_next_valence_band_of_its_spin_eV": 0.1}, "structure": {"cell": {"a": 7.764, "b": 13.479, "c": 8.494, "beta": 107.91}, "sites": [["K", "2a", 0, 0, 0], ["K", "4g", 0, 0.3278, 0], ["Sc", "2d", 0, 0.5, 0.5], ["Np", "4h", 0, 0.1655, 0.5], ["Te", "4i", 0.2548, 0, 0.7126], ["Te", "8j", 0.2279, 0.3418, 0.7102]], "relaxed_in": "r²SCAN+rVV10", "starting_structure": "a calculated one from the Alexandria database"}, "ground_state": {"method": "r²SCAN+rVV10", "program": "dft", "energy_above_hull_meV_per_atom": 0, "magnetic_order": "antiferromagnetic"}, "notes_on_the_results": {"notes": ["The magnetic cell is twice as large as the crystal's primitive cell. That folds the bands, so the next band can be the same one, brought from another wavevector.", "The remaining notes are on the crystal's structure and ground state.", "In its magnetic order, a distortion strains the crystal by up to 0.3%, which is averaged out in the structure that is given.", "The ground state's band edges weren't searched for again with spin–orbit coupling, so its gap with that may be too wide."]}, "run_times": {"this_property": ["r²SCAN+rVV10 single point with band energies, 6 runs (24 atoms, 72 k-points, spin-polarised): from 9.4 min (bands at 42 k-points) to 22 min (bands at 267 k-points) on 16 vCPUs (Intel Xeon), summing to 93 min.", "BoltzTraP2, band interpolation and Boltzmann transport (24 atoms, 24 bands, 694 irreducible k-points): 52 s on 4 vCPUs (AMD EPYC).", "Together these used 25 vCPU-hours."]}}